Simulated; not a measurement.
{"formula": "KAg2(SeO3)2", "space_group": "P-1", "property": "refractive index and optical absorption", "method": {"name": "r²SCAN by independent particles, moved to HSE06's gap, without excitons, local fields, phonons or spin–orbit coupling", "program": "dft", "known_error": "We have no test on magnets, and in our tests on 54 other crystals with direct gaps over 1.2 eV, it missed the refractive index measured below the gap by 3% on average."}, "notes": ["The onsets share the error of HSE06's gap. We have no test on such magnets, and in our tests on 44 magnetic insulators of 3d metals HSE06 missed the measured gap by 0.7 eV on average.", "The remaining notes are on the crystal's structure and ground state.", "r²SCAN can choose the wrong magnetic order, or give one to a crystal that really has none."], "caution": "Some of these results are doubtful; see the notes after them.", "values": {"refractive_index_at_long_wavelengths": 2.71, "electronic_permittivity": 7.33, "refractive_index_at_589_nm": 1.8, "refractive_index_at_589_nm_by_polarisation": {"at 46° from c": 1.46, "at 5° from a": 1.78, "at 38° from b": 2.5}, "birefringence_at_long_wavelengths": 1.572, "birefringence_at_589_nm": 1.04, "abbe_number": null, "onset_of_direct_absorption_at_1_per_μm_eV": 0.9, "onset_above_band_gap_eV": 0.0, "onset_of_direct_absorption_at_10_per_μm_eV": 0.92, "direct_absorption_at_589_nm_per_μm": 19, "efficiency_of_an_ideal_solar_cell_0.5_μm_thick_by_direct_absorption_percent": 29.4}, "structure": {"cell": {"a": 5.215, "b": 6.126, "c": 6.568, "alpha": 69.05, "beta": 69.41, "gamma": 67.46}, "sites": [["K", "1a", 0, 0, 0], ["Ag", "2i", 0.4604, 0.3, 0.7654], ["Se", "2i", 0.2337, 0.2668, 0.3608], ["O", "2i", 0.0776, 0.5525, 0.2307], ["O", "2i", 0.3957, 0.1274, 0.1397], ["O", "2i", 0.4716, 0.699, 0.6039]], "relaxed_in": "r²SCAN", "starting_structure": "a calculated one from the Alexandria database"}, "ground_state": {"method": "r²SCAN", "program": "dft", "energy_above_hull_meV_per_atom": 64, "magnetic_order": "antiferromagnetic"}, "notes_on_the_results": {"notes": ["Every transition is moved up by 0.53 eV, which makes the least direct gap 0.90 eV, as in HSE06. That is also its band gap.", "The transition across r²SCAN's least direct gap is weak: its Kane energy 2|p|²/m is 0.16 eV, as a mean over polarisations. No transition at that point up to 3.0 eV higher has a mean Kane energy of 1 eV. But absorption is strong just above that gap, so the transition across the least direct gap doesn't describe the edge.", "Some polarisation reaches 1 per μm at 0.90 eV, and at 0.99 eV all of them do, a spread of 0.09 eV. The first polarisation lies at 40° from c and the last at 5° from a, 84° apart.", "Up to 8 eV, the mean ε₂, smoothed by 0.1 eV, has 5 peaks, of which the lowest in energy and the most prominent are 12 at 1.0 eV, 2.7 at 2.1 eV, 0.72 at 3.9 eV and 3.6 at 6.3 eV.", "Light of 589 nm lies above the direct gap, so the index there is the real part of a complex one, which we haven't tested and which can change fast with the wavelength. The mean index doesn't rise from 656 nm to 486, where it is 1.86 and 1.45, so it has no Abbe number.", "Sunlight (AM1.5G) offers 52.1 mA/cm² above the band gap of 0.90 eV, of which a film 500 nm thick on a mirror, with no reflection at its front, absorbs 52.0. With only the radiative loss of a perfect absorber with that gap, a film's efficiency would be 29.4%. That is as uncertain as the absorption near the edge.", "The shift exceeds the gap that it corrects, so the strength of the absorption near the edge is uncertain. Where that absorption is strong, the index is uncertain too, even at long wavelengths. In a magnet one shift for all transitions is crude, and those within an ion's own shell, which colour many such crystals, are missing. Local fields, which are strong in a molecule or a molecular ion, would lower the index most along its bonds, and can halve the birefringence.", "The remaining notes are on the crystal's structure and ground state.", "In r²SCAN, a gap as narrow as this crystal's is often half the real one, or less."]}, "run_times": {"this_property": ["HSE06 single point with band energies (22 atoms, 24 k-points, bands at 4 k-points, spin-polarised): 2.3 min on 16 vCPUs (Intel Xeon).", "PBEsol+U single point (22 atoms, 12 k-points, spin-polarised): 12 s on 4 vCPUs (Intel Xeon).", "HSE06 single point (22 atoms, 24 k-points, spin-polarised): 95 s on 16 vCPUs (Intel Xeon).", "r²SCAN single point with independent-particle optics (22 atoms, 126 k-points, 187 bands, k·p interpolation between the k-points, spin-polarised): 78 s on 16 vCPUs (AMD EPYC).", "r²SCAN single point with independent-particle optics (22 atoms, 126 k-points, 1 k-point for the optics, 26 empty bands, spin-polarised): 26 s on 16 vCPUs (AMD EPYC).", "Together these used 91 vCPU-minutes."]}}